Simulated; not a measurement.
{"formula": "CaMg5S6", "space_group": "C2/m", "property": "phonon spectrum", "method": {"name": "harmonic phonons by finite displacements in r²SCAN", "program": "The DFT code for the forces and phonopy 4.13 for the interpolation, with our own scripts for the force constants and sums", "known_error": "In our tests of r²SCAN on insulators without moments, the highest optical frequency at Γ, without any longitudinal shift, was typically 1.3% from the measured one (91 crystals) and the entropy at 298 K 1.2% (62), with nine in ten within about 6 and 4%, but one soft polar mode was 30% too low."}, "notes": ["The force constants are from frozen waves at 6 distinct wavevectors, on a superlattice that is at least 12 Å across.", "The LO–TO splitting is from Born charges and ε∞ found by perturbation theory with r²SCAN.", "The optical frequencies at Γ are without the shift of the longitudinal modes.", "The sums over the modes are given whether or not the crystal survives to each temperature, and leave out anharmonicity and thermal expansion.", "An instability between the calculated wavevectors could be missed, as could a weak one to a uniform strain.", "The Debye temperature is that of a Debye spectrum with the same mean frequency, and can lie far from the usual one, which rests on the sound waves.", "The dispersion's lines are in the reciprocal axes of the conventional cell, and run from Γ up to the wave that doubles the primitive cell. A point with * is interpolated, which is least sure for the lowest branches, and can make a real mode imaginary. At ζ = 0 the longitudinal modes have their shift for that direction.", "Wavevectors q are in the reciprocal axes of the conventional cell. After ≡ comes the shortest equivalent one.", "The remaining notes are on the crystal's structure and ground state.", "The gap in r²SCAN is typically 20 to 30% too narrow, by our tests."], "values": {"has_imaginary_modes": false, "highest_frequency_cm-1": 406, "optical_frequencies_at_gamma_cm-1": [158, 158, 166, 170, 172, 173, 175, 178, 183, 185, 189, 192, 194, 200, 210, 213, 223, 228, 238, 246, 251, 255, 258, 268, 269, 271, 282, 286, 296, 313, 316, 321, 350], "highest_longitudinal_frequency_at_gamma_cm-1": 406, "frequencies_at_zone_boundary_cm-1": {"q = (0, 0, 1/2)": [107, 108, 113, 113, 158, 165, 168, 176, 176, 177, 182, 185, 189, 190, 192, 195, 197, 204, 208, 225, 236, 238, 248, 251, 253, 253, 266, 269, 276, 279, 292, 305, 307, 307, 384, 394], "q = (1, 0, 0) ≡ (0, 1, 0)": [114, 117, 119, 124, 132, 133, 165, 168, 172, 172, 176, 182, 184, 187, 191, 194, 198, 198, 206, 212, 226, 234, 249, 250, 252, 253, 260, 271, 282, 300, 303, 305, 324, 350, 357, 377], "q = (1/2, 1/2, 0)": [114, 123, 124, 129, 142, 157, 162, 169, 174, 175, 177, 187, 193, 194, 195, 197, 208, 212, 214, 217, 231, 238, 238, 245, 247, 260, 264, 266, 288, 290, 300, 300, 310, 315, 355, 370], "q = (1/2, 1/2, 1/2)": [115, 128, 129, 131, 137, 144, 148, 156, 162, 164, 173, 178, 182, 189, 191, 197, 203, 208, 212, 224, 228, 233, 238, 239, 243, 249, 275, 280, 294, 294, 307, 314, 316, 342, 345, 354], "q = (1, 0, 1/2) ≡ (0, 1, 1/2)": [126, 128, 136, 144, 146, 149, 151, 157, 158, 160, 177, 184, 187, 202, 205, 208, 212, 216, 216, 229, 230, 232, 239, 239, 240, 255, 270, 274, 288, 290, 305, 307, 313, 320, 329, 343]}, "dispersion_cm-1": {"(ζ, 0, 0)": {"ζ = 0": [0, 0, 0, 158, 159, 166, 170, 173, 175, 176, 178, 183, 185, 189, 194, 194, 201, 211, 223, 228, 238, 246, 251, 252, 255, 268, 269, 271, 278, 281, 286, 313, 315, 316, 350, 402], "ζ = 1/2*": [107, 111, 130, 135, 147, 155, 160, 168, 173, 177, 177, 179, 186, 194, 196, 201, 211, 211, 221, 224, 232, 233, 241, 251, 252, 255, 261, 270, 281, 283, 301, 301, 316, 318, 334, 384], "ζ = 1": [114, 117, 119, 124, 132, 133, 165, 168, 172, 172, 176, 182, 184, 187, 191, 194, 198, 198, 206, 212, 226, 234, 249, 250, 252, 253, 260, 271, 282, 300, 303, 305, 324, 350, 357, 377]}, "(0, ζ, 0)": {"ζ = 0": [0, 0, 0, 158, 158, 166, 170, 172, 173, 175, 178, 183, 185, 189, 192, 200, 207, 210, 213, 228, 238, 245, 246, 255, 258, 268, 269, 271, 281, 286, 296, 296, 316, 321, 350, 401], "ζ = 1/2*": [62, 65, 104, 140, 154, 158, 160, 166, 174, 176, 178, 181, 185, 186, 191, 192, 198, 200, 207, 208, 234, 238, 244, 249, 260, 264, 266, 275, 298, 300, 308, 317, 319, 323, 331, 394], "ζ = 1": [114, 117, 119, 124, 132, 133, 165, 168, 172, 172, 176, 182, 184, 187, 191, 194, 198, 198, 206, 212, 226, 234, 249, 250, 252, 253, 260, 271, 282, 300, 303, 305, 324, 350, 357, 377]}, "(0, 0, ζ)": {"ζ = 0": [0, 0, 0, 158, 161, 166, 170, 172, 174, 175, 178, 183, 185, 189, 193, 194, 200, 211, 223, 228, 238, 246, 251, 255, 258, 268, 269, 271, 274, 281, 286, 313, 316, 316, 349, 403], "ζ = 1/4*": [59, 59, 100, 148, 148, 162, 164, 171, 172, 175, 179, 181, 186, 193, 194, 197, 199, 214, 217, 238, 238, 248, 252, 252, 254, 257, 259, 273, 274, 286, 288, 297, 310, 314, 369, 400], "ζ = 1/2": [107, 108, 113, 113, 158, 165, 168, 176, 176, 177, 182, 185, 189, 190, 192, 195, 197, 204, 208, 225, 236, 238, 248, 251, 253, 253, 266, 269, 276, 279, 292, 305, 307, 307, 384, 394]}}, "density_of_states": {"bin_width_cm-1": 25, "percent_of_modes": [0, 0, 1, 1, 4, 9, 14, 16, 12, 11, 9, 9, 8, 3, 2, 1, 0]}, "mean_frequency_cm-1": 221, "mean_frequency_by_element_cm-1": {"Ca": 210, "Mg": 214, "S": 228}, "debye_temperature_of_the_mean_frequency_K": 423, "widest_gap_cm-1": 0, "zero_point_energy_meV_per_atom": 41.0, "vibrational_free_energy_meV_per_atom": {"50 K": 41, "100 K": 39, "200 K": 27, "298 K": 5, "600 K": -105, "1000 K": -309}, "vibrational_entropy_J_per_K_mol_atoms": {"50 K": 1.0, "100 K": 6.0, "200 K": 17.4, "298 K": 25.9, "600 K": 42.4, "1000 K": 55.0}, "isochoric_heat_capacity_J_per_K_mol_atoms": {"50 K": 3.2, "100 K": 11.9, "200 K": 20.1, "298 K": 22.6, "600 K": 24.3, "1000 K": 24.7}, "isochoric_specific_heat_at_298_K_J_per_g_K": 0.765, "mean_on_site_force_constant_N_per_m": {"Ca": 118, "Mg": 72, "S": 107}, "rms_displacement_along_one_axis_at_298_K_Å": {"Ca": 0.084, "Mg": 0.098, "S": 0.083}, "rms_displacement_along_one_axis_at_0_K_Å": {"Ca": 0.048, "Mg": 0.06, "S": 0.051}, "rms_displacement_by_axis_at_298_K_Å": {"Ca": {"a": 0.084, "b": 0.084, "c": 0.084}, "Mg": {"a": 0.098, "b": 0.098, "c": 0.098}, "S": {"a": 0.083, "b": 0.083, "c": 0.083}}}, "structure": {"cell": {"a": 6.482, "b": 11.235, "c": 6.477, "beta": 109.46}, "sites": [["Ca", "2a", 0, 0, 0], ["Mg", "2d", 0, 0.5, 0.5], ["Mg", "4g", 0, 0.3324, 0], ["Mg", "4h", 0, 0.1666, 0.5], ["S", "4i", 0.2592, 0, 0.7395], ["S", "8j", 0.2408, 0.3267, 0.7446]], "relaxed_in": "r²SCAN", "starting_structure": "a calculated one from the Alexandria database"}, "ground_state": {"method": "r²SCAN", "program": "dft", "energy_above_hull_meV_per_atom": 22, "magnetic_order": "none"}, "notes_on_the_results": {"notes": ["The zone's boundary is listed only where a wave doubles the cell. The softest mode there has 52% of its kinetic energy on S, 26% on Mg and 22% on Ca, and moves the atoms mostly along b.", "The spectrum has no gap wider than 6 cm⁻¹."]}, "run_times": {"this_property": ["r²SCAN single point, 99 runs: from 12 s (12 atoms, 48 k-points) to 35 s (24 atoms, 24 k-points) on 4 vCPUs (AMD EPYC), summing to 40 min.", "r²SCAN DFPT permittivity and Born charges with their ground state (12 atoms, 36 k-points, further k-points of its own for the field's response): 19 s on 16 vCPUs (AMD EPYC).", "phonopy, phonon spectrum and thermal properties from given force constants (12 atoms): 6 s on 4 vCPUs (AMD EPYC).", "phonopy, phonon density of states from given force constants (12 atoms): 4 s on 4 vCPUs (AMD EPYC).", "phonopy, phonon dispersion from given force constants (12 atoms): 2 s on 4 vCPUs (AMD EPYC).", "Together these used 2.8 vCPU-hours."]}}